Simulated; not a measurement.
{"formula": "KLiCrO4", "space_group": "Pna2_1", "property": "Bader charges", "method": {"name": "r²SCAN, with Bader's analysis of the density", "program": "our DFT code", "known_error": "In our tests on over 100 crystals, our DFT code's and VASP's mean charges of an element differed by 0.01 e in the median, and by about 0.3 e at most, in perchlorates, where our DFT code's match a calculation with all the electrons."}, "notes": ["Sites are numbered by element in the order of the structure's list, and are given only where an element's atoms differ by 0.05 e or more.", "A Bader charge is not an oxidation state: in a salt it's usually smaller, and in an alloy it also counts how the atoms share the space.", "Our own script averages the atoms' charges, and gives any maximum of the density on a bond between two like atoms of a non-metal or metalloid to those atoms.", "The remaining notes are on the crystal's structure and ground state.", "In a chromate or an alkali metal's vanadate, the gap in r²SCAN can be too wide, as four were by 15 to 23% in our tests."], "structure": {"cell": {"a": 8.316, "b": 19.302, "c": 5.159}, "sites": [["K", "4a", 0.0213, 0.2356, 0], ["K", "4a", 0.1777, 0.5504, 0.5276], ["Li", "4a", 0.0029, 0.0566, 0.5439], ["Li", "4a", 0.193, 0.3444, 0.5428], ["Cr", "4a", 0.2026, 0.6768, 0.0438], ["Cr", "4a", 0.2171, 0.927, 0.5384], ["O", "4a", 0.0284, 0.6494, 0.1524], ["O", "4a", 0.0535, 0.9612, 0.6726], ["O", "4a", 0.1343, 0.4796, 0.0847], ["O", "4a", 0.1539, 0.1253, 0.6508], ["O", "4a", 0.1914, 0.9185, 0.2215], ["O", "4a", 0.2033, 0.6781, 0.7285], ["O", "4a", 0.2333, 0.7556, 0.1544], ["O", "4a", 0.2446, 0.352, 0.1712]], "relaxed_in": "r²SCAN", "starting_structure": "a measured one from the Crystallography Open Database"}, "values": {"mean_charges_e": {"K": 0.89, "Li": 0.9, "Cr": 2.18, "O": -0.99}, "charges_of_unlike_sites_e": {"O1": -0.99, "O2": -1.07, "O3": -0.9, "O4": -1.02, "O5": -1.06, "O6": -0.94, "O7": -1.01, "O8": -0.96}, "mean_basin_volumes_Å3": {"K": 19.9, "Li": 3.1, "Cr": 7.2, "O": 18.2}}, "ground_state": {"method": "r²SCAN", "program": "our DFT code", "energy_above_hull_meV_per_atom": 0, "magnetic_order": "none"}, "run_times": {"this_property": ["Our DFT code, r²SCAN single point with Bader charges (56 atoms, 48 k-points): 66 s on 16 vCPUs (AMD EPYC)."]}}